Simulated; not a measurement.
{"formula": "Na2LiGaAs2", "space_group": "Cmce", "property": "band gap", "method": {"name": "HSE06, without phonons or spin–orbit coupling, but for the values that name the coupling", "program": "dft", "known_error": "In our tests on 150 semiconductors to which it gave 1 to 4 eV, HSE06 missed the measured gap by 0.3 eV on average, and was up to about 1 eV too narrow in ionic ones."}, "notes": ["In our tests on 16 gaps under 4 eV, HSE06 with the coupling was 0.2 eV narrower than measured on average, and it can be 1 eV narrower in an ionic crystal."], "structure": {"cell": {"a": 12.007, "b": 13.967, "c": 5.879}, "sites": [["Na", "8e", 0.25, 0.1774, 0.25], ["Na", "8f", 0, 0.1758, 0.7204], ["Li", "8d", 0.3805, 0, 0], ["Ga", "8d", 0.1317, 0, 0], ["As", "8e", 0.25, 0.3931, 0.25], ["As", "8f", 0, 0.1065, 0.2176]], "relaxed_in": "r²SCAN", "starting_structure": "a measured one from the Crystallography Open Database"}, "values": {"band_gap_eV": 1.5, "gap_type": "direct", "valence_top_at": "Γ", "conduction_bottom_at": "Γ", "least_direct_gap_eV": 1.5, "band_gap_with_spin_orbit_eV": 1.44}, "ground_state": {"method": "r²SCAN", "program": "dft", "energy_above_hull_meV_per_atom": 0, "band_gap_eV": 1.33, "magnetic_order": "none"}, "notes_on_the_results": {"notes": ["The gap with spin–orbit coupling is HSE06's, less the 0.06 eV that the coupling takes from the gap in r²SCAN on this structure."]}, "run_times": {"this_property": ["HSE06 single point with band energies (24 atoms, 45 k-points, bands at 4 k-points): 42 s on 32 vCPUs (AMD EPYC).", "r²SCAN+SOC single point with band energies (24 atoms, 24 k-points, with a search for the band edges over many further k-points): 23 s on 16 vCPUs (AMD EPYC).", "Together these used 29 vCPU-minutes.", "Of these, the runs added for a study of the band edges with spin–orbit coupling (methods run: r²SCAN+SOC) used 6.1 vCPU-minutes.", "A calculation may also rest on runs that weren't added for it."]}}